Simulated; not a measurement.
{"formula": "BiZnO3", "space_group": "R3", "property": "Seebeck coefficient against doping and temperature", "of": {"carriers": "electrons"}, "method": {"name": "Boltzmann equation at a constant relaxation time, on r²SCAN's bands with spin–orbit coupling", "program": "The DFT code and BoltzTraP2 26.3.1", "known_error": "In our tests on 18 doped crystals with gaps under 1 eV in r²SCAN, it missed 76 measured coefficients by 24 μV/K in the median, and nine in ten by under 100."}, "notes": ["BoltzTraP2 interpolated the bands from 232 k-points that symmetry leaves distinct, and misses further points near the edges by about 1 meV.", "Each mass is that of one parabolic band with as many electrons and the same conductivity or Seebeck coefficient. Those are of the electrons alone, and count the undoped crystal's own among them.", "The values without an axis are for grains of all orientations side by side.", "While one sign of carrier conducts, the coefficient depends on how the relaxation time changes with energy, and not on its length. The second set of values has scattering in proportion to the density of states, which in doped crystals missed measurements by more, nearly always falling short, and sometimes had the wrong sign.", "The highest power factor is sought among the dopings of 10¹⁷ to 10²¹ per cm³ that give the coefficient the carriers' own sign, and leave the Fermi level within 0.5 eV of the gap.", "Doping only moves the Fermi level in the static crystal's bands, which is crude at 10²¹ per cm³. Phonon drag and polarons are left out, and whether the crystal can be so doped or so heated isn't calculated.", "The remaining notes are on the crystal's structure and ground state.", "The gap of an oxide of Zn, Cd, In or tetravalent Sn in r²SCAN is often half the real one."], "caution": "Some of these results are doubtful; see the notes after them.", "values": {"net_doping_per_cm3": [1e+18, 1e+19, 1e+20, 1e+21], "seebeck_coefficient_microvolt_per_K": {"300 K": [-518, -322, -145, -42], "600 K": [-600, -418, -228, -79], "900 K": [-273, -422, -279, -109]}, "seebeck_coefficient_with_scattering_by_density_of_states_microvolt_per_K": {"300 K": [-464, -269, -102, -26], "600 K": [-557, -363, -177, -49], "900 K": [-450, -404, -226, -69]}, "seebeck_coefficient_by_axis_microvolt_per_K": {"a": {"300 K": [-514, -318, -141, -42], "600 K": [-594, -413, -224, -79], "900 K": [-238, -413, -275, -108]}, "c": {"300 K": [-525, -329, -151, -42], "600 K": [-608, -424, -233, -80], "900 K": [-316, -434, -282, -110]}}, "conductivity_over_relaxation_time_1e18_per_ohm_m_s": {"300 K": [0.023, 0.22, 2.2, 20], "600 K": [0.022, 0.21, 2.1, 20], "900 K": [0.1, 0.23, 2.0, 19]}, "conductivity_over_relaxation_time_by_axis_1e18_per_ohm_m_s": {"a": {"300 K": [0.019, 0.19, 1.8, 16], "600 K": [0.018, 0.18, 1.7, 15], "900 K": [0.085, 0.19, 1.6, 15]}, "c": {"300 K": [0.029, 0.29, 2.9, 29], "600 K": [0.03, 0.29, 2.9, 28], "900 K": [0.14, 0.32, 2.9, 27]}}, "undoped_seebeck_coefficient_microvolt_per_K": {"600 K": -250, "900 K": -214}, "undoped_seebeck_coefficient_with_scattering_by_density_of_states_microvolt_per_K": {"600 K": -651, "900 K": -446}, "undoped_seebeck_coefficient_by_axis_microvolt_per_K": {"a": {"600 K": -203, "900 K": -175}, "c": {"600 K": -311, "900 K": -263}}, "undoped_conductivity_over_relaxation_time_1e18_per_ohm_m_s": {"600 K": 0.0042, "900 K": 0.095}, "undoped_conductivity_over_relaxation_time_by_axis_1e18_per_ohm_m_s": {"a": {"600 K": 0.0036, "900 K": 0.079}, "c": {"600 K": 0.0054, "900 K": 0.13}}, "undoped_carriers_of_each_sign_per_cm3": {"600 K": 1.3e+17, "900 K": 3.3e+18}, "fermi_level_above_the_conduction_band_bottom_eV": {"300 K": [-0.09, -0.03, 0.05, 0.26], "600 K": [-0.24, -0.12, 0.02, 0.26], "900 K": [-0.3, -0.22, -0.04, 0.24]}, "conductivity_mass_in_electron_masses": {"300 K": [1.2, 1.3, 1.3, 1.4], "600 K": [1.3, 1.3, 1.3, 1.4], "900 K": [1.4, 1.4, 1.4, 1.5]}, "seebeck_mass_in_electron_masses": {"300 K": [1.2, 1.2, 1.3, 1.4], "600 K": [1.3, 1.3, 1.3, 1.4], "900 K": [1.3, 1.3, 1.3, 1.3]}, "highest_power_factor_over_relaxation_time_1e10_W_per_m_K2_s": {"300 K": 4.7, "600 K": 14, "900 K": 24}, "doping_at_that_power_factor_per_cm3": {"300 K": 1e+20, "600 K": 4e+20, "900 K": 6e+20}, "seebeck_coefficient_at_that_power_factor_microvolt_per_K": {"300 K": -122, "600 K": -126, "900 K": -144}, "gap_of_these_bands_eV": 0.81}, "structure": {"cell": {"a": 5.568, "c": 14.167}, "sites": [["Bi", "3a", 0, 0, 0], ["Bi", "3a", 0, 0, 0.2759], ["Zn", "3a", 0, 0, 0.4895], ["Zn", "3a", 0, 0, 0.771], ["O", "9b", 0.0138, 0.3126, 0.8756], ["O", "9b", 0.0292, 0.6181, 0.0458]], "relaxed_in": "r²SCAN", "starting_structure": "a calculated one from the Alexandria database"}, "ground_state": {"method": "r²SCAN", "program": "dft", "energy_above_hull_meV_per_atom": 116, "magnetic_order": "none"}, "notes_on_the_results": {"notes": ["The undoped crystal's own electrons and holes change the coefficient by 10 μV/K or more up to 10¹⁸ per cm³ at 600 K and up to 10¹⁹ at 900 K, and the second set's often at heavier doping and lower temperature too. Those values hang on the gap, and on giving electrons and holes the same relaxation time. r²SCAN usually makes a gap too narrow. HSE06 gives these bands a gap of 1.46 eV.", "The bands have a gap of 0.81 eV, against a gap of 0.82 eV without spin–orbit coupling.", "Within 0.3 eV of their bottom, the conduction bands have minima at Γ (one valley).", "The undoped values hang on the gap, and the coefficient above all on the assumption that electrons and holes have the same relaxation time. At 300 K the gap is too wide for the sums to give them.", "The remaining notes are on the crystal's structure and ground state.", "Another structure of this formula, one from the Materials Project in space group P2_1/c, lies 21 meV per atom below the crystal."]}, "run_times": {"this_property": ["r²SCAN+SOC single point with band energies, 2 runs (10 atoms, 162 k-points): 17 s (bands at 60 k-points) and 35 s (bands at 212 k-points) on 16 vCPUs (AMD EPYC).", "BoltzTraP2, band interpolation and Boltzmann transport (10 atoms, 8 bands, 232 irreducible k-points): 5 s on 4 vCPUs (AMD EPYC).", "BoltzTraP2, band interpolation and search for valleys (10 atoms, 8 bands, 232 irreducible k-points): 3 s on 4 vCPUs (AMD EPYC).", "Together these used 14 vCPU-minutes."]}}